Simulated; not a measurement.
{"formula": "Er5Au2Bi", "space_group": "I4/mcm", "property": "optical response and colour of a metal", "method": {"name": "r²SCAN", "program": "our DFT code", "known_error": "In our tests on 21 metals, its reflectance near 633 nm missed the measured one by 4 percentage points in the median, but by 19 to 28 in copper, TiN and AuAl₂, and in an earlier test by 38 in VN."}, "notes": ["The spectrum is that of independent particles, without local fields or spin–orbit coupling. The free electrons' damping isn't calculated, but taken as 0.1 eV. The transitions between bands are smeared by 0.1 eV, and their lifetimes, which would smooth peaks and dips, are left out.", "A reflectance is a flat surface's at normal incidence, and the colour is that of its mirror reflection in daylight. They and ε are means over polarisations. The film is free-standing and has that mean ε, and the sunlight is AM1.5G. The sphere is far smaller than the wavelength, and a value for a range is a mean over photon energy.", "r²SCAN puts the filled d bands of Au too high, so any transitions from them begin too low, in a true metal by some tenths of an eV. The 4f electrons of Er are held in the core, so every transition from or to them is missing.", "The lowest plasmon is taken as the first energy at which ε₁ rises through zero with an ε₂ under 2, or under 5 if that zero is sharp. The strongest peak of energy loss can lie far higher. Over 8 eV ε₁ often grazes zero, so the plasmon can be many eV wide, and another zero could have counted. Its energy hasn't been tested against measurement.", "The remaining notes are on the crystal's structure and ground state.", "Er is calculated as trivalent, with its 4f electrons held in the core, so their moment and levels are left out. Its PAW file is pslibrary's, regenerated with an added f projector that was set by agreement with VASP.", "The ground state's values with spin–orbit coupling are our DFT code's without it, plus the changes that VASP finds in r²SCAN, since our DFT code can't add it with our PAW files that hold 4f electrons in the core."], "values": {"unscreened_plasma_energy_of_free_electrons_eV": 2.22, "least_unscreened_plasma_energy_over_polarisations_eV": 2.0, "polarisation_of_plasmon_and_onset": "along c", "lowest_plasmon_eV": 13.58, "interband_onset_eV": null, "reflectance_percent": {"450 nm": 40, "550 nm": 46, "633 nm": 52, "650 nm": 53}, "permittivity_at_633_nm": {"ε1": -2.6, "ε2": 14}, "interband_ε2": {"0.5 eV": 49, "0.75 eV": 39, "1 eV": 38, "1.25 eV": 29, "1.5 eV": 20, "2 eV": 13, "3 eV": 8.7, "5 eV": 7.1}, "plasmonic_quality_−ε1/ε2_at_633_nm": 0.19, "colour_CIELAB": {"L*": 74, "a*": 3, "b*": 8, "C*": 8}, "sunlight_absorbed_by_an_opaque_piece_percent": 47, "daylight_through_a_10_nm_film_percent": 38, "width_of_hyperbolic_range_eV": 0.0, "absorption_of_a_small_sphere_in_water_um2_per_um3": {"400 to 700 nm": 22, "700 to 1350 nm": 6.2}, "mean_interband_ε2_from_800_to_2500_nm": 34}, "structure": {"cell": {"a": 8.022, "c": 12.921}, "sites": [["Er", "4c", 0, 0, 0], ["Er", "16l", 0.154, 0.654, 0.1395], ["Au", "8h", 0.3615, 0.8615, 0], ["Bi", "4a", 0, 0, 0.25]], "relaxed_in": "r²SCAN", "starting_structure": "a calculated one from the Materials Project"}, "ground_state": {"method": "r²SCAN", "program": "our DFT code", "energy_above_hull_meV_per_atom": 12, "magnetic_order_without_4f_moments": "none"}, "notes_on_the_results": {"notes": ["The free electrons' plasma energy is 2.22 eV (2.0 across c and 2.6 along c). The plasmon is given for light polarised along c, where the crystal conducts best. That polarisation's ε₁ first rises through zero at 2.97 eV, but with an ε₂ of 7.6 that is too damped to count as a plasmon. The lowest zero that is sharp, or has little loss, is the plasmon at 13.58 eV.", "For light polarised along c, the ε₂ of the transitions between bands is already over 1 at 0.3 eV, the lowest energy that is looked at, so no onset is given. A clear window, in which it stays under 1 just above the plasmon, is looked for only where the plasmon lies under 5 eV.", "The absorption of a small sphere of it in water has no strong, clear peak between 0.5 and 5 eV, but rises to 55 μm² per μm³ by 5 eV. The sphere's plasmon needs ε₁ near −3.5 and a small ε₂.", "From 2.26 eV to 2.97 eV, ε₁ is negative for one polarisation and positive for another, and that is the widest of several such stretches. But to count as hyperbolic it has to be larger in size than ε₂ in both, and no such range is 0.05 eV wide. Within that stretch it comes nearest at 2.72 eV, where ε is 2.8 + 9.7i across c and −2.1 + 9.0i along c."]}, "run_times": {"this_property": ["Our DFT code, r²SCAN single point with independent-particle optics (16 atoms, 144 k-points, 36-point k-mesh for the optics, 273 bands, k·p interpolation between the k-points): 2.7 min on 4 vCPUs (AMD EPYC)."]}}